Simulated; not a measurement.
{"formula": "Sr2MgMoO6", "space_group": "I4/m", "property": "point defect", "of": {"defect": "F on O's site", "site": ["O", "8h", 0.2239, 0.2946, 0]}, "method": {"name": "r²SCAN supercell at one k-point, searched from several starting structures in PBEsol, corrected for its size, and set against HSE06's band edges", "program": "VASP 6.6.1, with our DFT code for the band edges and the permittivity, and pydefect 0.10.1 for the correction", "known_error": "Twenty donors' levels were 0.15 eV from measured ones on average, but the seven deeper than 0.1 eV were 0.4 off and the worst 1.4; formation energies were 0.5 eV off for Schottky and Frenkel pairs, nearly all in halides, and a like calculation of neutral oxygen vacancies was 0.8 eV off."}, "notes": ["Charges from +1 to −1 were calculated, in a supercell of 60 atoms whose images lie 9.6 Å apart. There, at one mean-value k-point, away from Γ, VASP relaxed eleven defect structures with PBEsol, and then, with r²SCAN, the best at each charge that the defect held. A relaxation stops, often at its first step in the second functional, once it is predicted to gain under 4 meV more in the first or 8 meV in the second, and that gain is counted. One that runs out of steps may have up to 50 meV left. The size correction (after Kumagai and Oba) uses a static permittivity of 21 to 25 by axis. Of two sites it is on the one that is lowest at a charge of +1, by 0.03 eV in PBEsol. Its other charges were started only there, and on another site its levels may differ.", "Only the nearest neighbours are listed, so longer bonds may be left out. In such a compound of Mo, HSE06's gap may be too wide as well as too narrow, and the levels' depths err with it. The edges' error also passes into the formation energies of charged states, and of those with a shallow or localised carrier.", "The remaining notes are on the crystal's structure and ground state.", "A measured crystal that otherwise matches it is reported with a distortion to a lower symmetry, which the calculated one lacks.", "The gap in r²SCAN is typically 20 to 30% too narrow, by our tests."], "caution": "Some of these results are doubtful; see the notes after them.", "structure": {"cell": {"a": 5.559, "c": 7.96}, "sites": [["Sr", "4d", 0, 0.5, 0.25], ["Mg", "2a", 0, 0, 0], ["Mo", "2b", 0, 0, 0.5], ["O", "4e", 0, 0, 0.259], ["O", "8h", 0.2239, 0.2946, 0]], "relaxed_in": "r²SCAN", "starting_structure": "a calculated one from the Materials Project"}, "values": {"host_band_gap_eV": 3.54, "stable_charges": [1, 0], "further_charges_may_be_stable": true, "transition_levels": [{"charges": "+1/0", "above_valence_band_eV": 2.88, "below_conduction_band_eV": 0.66, "kind": "electron localised at the defect"}], "formation_energy_with_fermi_level_at_valence_band_top_eV": {"+1": -2.71, "0": 0.17}, "formation_energy_with_fermi_level_in_mid_gap_eV": -0.94, "growth_for_these_energies": {"favours_the_defect": "most", "chemical_potentials_from_elements_at_0_K_eV": {"F": -4.86, "O": -3.41}, "in_equilibrium_with": ["elemental Mo", "solid MgO from the Materials Project", "solid SrMoO₄ from the Materials Project", "solid SrF₂ from the Materials Project"]}, "unpaired_electrons": {"+1": 0, "0": 1}, "capture_of_a_carrier": {"charge_before": 0, "captures": "hole", "zero_phonon_line_eV": 2.88, "relaxation_energy_eV": 0.85, "mean_phonon_energy_meV": 79, "huang_rhys_factor": 10.8, "classical_barrier_to_nonradiative_capture_eV": 1.22, "emission_peak_if_radiative_eV": 2.03, "emission_width_at_300_K_eV": 0.64}}, "ground_state": {"method": "r²SCAN", "program": "our DFT code", "energy_above_hull_meV_per_atom": 0, "magnetic_order": "none"}, "notes_on_the_results": {"notes": ["Aligned by the mean electrostatic potential, HSE06's valence-band top lies 0.73 eV below r²SCAN's, and its conduction-band bottom 0.24 eV above r²SCAN's, whose gap is 2.57 eV with the supercell's settings. Unless it is said below, a deep level stays put while those edges move, so its depth changes by that edge's shift.", "At the level (+1/0) the electron is localised on a single Mo (one with 1 F and 5 O neighbours). Its energy is taken from the orbital that it fills, in the distorted cell with that orbital empty, since r²SCAN would spread it out, and moves with the conduction-band bottom from r²SCAN to HSE06. It isn't known whether the defect can turn negative, since no starting structure put a second electron into the first one's distortion.", "At a charge of +1, it has 1 Mg at 2.00 Å, 1 Mo at 2.23 Å and 2 Sr at 2.62 Å, where O had 1 Mo at 1.91 Å, 1 Mg at 2.06 Å and 2 Sr at 2.61 Å. At a charge of 0 the defect has the localised electron. 70% of its orbital is on one Mo, with 6% on one O nearby. The Mo's 5 bonds to O, of 1.79 to 1.89 Å, change by between −0.01 and +0.07 Å, and its bond to F, of 2.23 Å, lengthens by 0.03 Å.", "At a charge of 0 the defect can capture a hole from the valence-band top, which frees 2.88 eV. The atoms then move, by 1.8 amu^½ Å in mass-weighted distance, and give 0.85 eV to phonons, so the emission peaks at 2.03 eV. Of that relaxation, 0.37 eV is the correction for the cell's size, mostly for the ions' polarisation beyond it. The motion and its forces are only those within the cell. By the forces that set off that motion, the phonons' mean energy is 79 meV, and so the Huang–Rhys factor is 11. That makes the band 0.61 eV wide at half its height in the cold, and 0.64 eV at 300 K. The two states' parabolas cross 1.2 eV up, which is the classical barrier to capture without light. Any error in HSE06's gap passes into these energies. Stiff modes rule the phonons' mean energy, so the Huang–Rhys factor is a lower bound. The hole is taken from its band's edge, though by this method it first traps itself in this crystal, by 0.55 eV, which would lower the zero-phonon line by as much. In our tests in GaN, this method's emission peaks were 0.15 to 0.9 eV too low.", "At a charge of −1 the extra electrons spread widely from each of the search's usual starting structures that settled in PBEsol, whose conduction band lies too low. So four distorted starting structures were relaxed again at a k-point where that band lies 0.07 eV higher. None gave a settled structure with those electrons localised in the gap. A DX centre isn't ruled out.", "By this method an electron also traps itself in the perfect crystal, by 0.33 eV, so no more than the rest of its depth binds it to the defect.", "F₂ and O₂ are taken as no richer than at 1000 K and 1 bar, and all else is at 0 K. With the Fermi level less than 2.71 eV above the valence-band top its energy is below zero, so it would form until it had pushed the Fermi level back."]}, "run_times": {"this_property": ["Our DFT code, r²SCAN single point (10 atoms, 4×4×4 k-mesh): 7 s on 4 vCPUs (AMD EPYC).", "Our DFT code, HSE06 single point with band energies (10 atoms, 4×4×4 k-mesh, bands at 3 k-points): 27 s on 16 vCPUs (AMD EPYC).", "Our DFT code, r²SCAN single point with band energies (10 atoms, 6×6×6 k-mesh, bands at 4 k-points): 8 s on 4 vCPUs (AMD EPYC).", "Our DFT code, r²SCAN DFPT Γ-point phonons, permittivity and Born charges with their ground state (10 atoms, 5×5×5 k-mesh, further k-points of its own for the field's response): 13 s on 16 vCPUs (AMD EPYC).", "pydefect, finite-size charge corrections, 13 runs: 2 to 4 s each on 4 vCPUs, summing to 35 s.", "Its runs, timed or not, include those on the perfect crystal, and any on an element, but not those behind its hull of competing phases."]}}